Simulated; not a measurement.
{"formula": "BaZrI6", "space_group": "C2/m", "property": "Bader charges", "method": {"name": "r²SCAN+rVV10, with Bader's analysis of the density", "program": "our DFT code", "known_error": "In our tests on over 100 crystals, our DFT code's and VASP's mean charges of an element differed by 0.01 e in the median, and by about 0.3 e at most, in perchlorates, where our DFT code's match a calculation with all the electrons."}, "notes": ["A Bader charge is not an oxidation state: in a salt it's usually smaller, and in an alloy it also counts how the atoms share the space.", "Our own script averages the atoms' charges, and gives any maximum of the density on a bond between two like atoms of a non-metal or metalloid to those atoms.", "The values leave out spin–orbit coupling.", "The remaining notes are on the crystal's structure and ground state.", "The gap of a halide in r²SCAN+rVV10 is typically 25 to 35% too narrow, by our tests.", "With spin–orbit coupling a gap in r²SCAN+rVV10 is usually too narrow, so it needn't be nearer the real one than the gap without."], "structure": {"cell": {"a": 8.066, "b": 12.283, "c": 7.471, "beta": 106.04}, "sites": [["Ba", "2a", 0, 0, 0], ["Zr", "2d", 0, 0.5, 0.5], ["I", "4i", 0.2422, 0, 0.6925], ["I", "8j", 0.1828, 0.331, 0.742]], "relaxed_in": "r²SCAN+rVV10", "starting_structure": "a calculated one from the Alexandria database"}, "values": {"mean_charges_e": {"Ba": 1.53, "Zr": 2.05, "I": -0.6}, "mean_basin_volumes_Å3": {"Ba": 30.0, "Zr": 14.2, "I": 51.6}}, "ground_state": {"method": "r²SCAN+rVV10", "program": "our DFT code", "energy_above_hull_meV_per_atom": 72, "magnetic_order": "none"}, "run_times": {"this_property": ["Our DFT code, r²SCAN+rVV10 single point with Bader charges (8 atoms, 5×5×5 k-mesh): 68 s on 4 vCPUs (Intel Xeon)."]}}